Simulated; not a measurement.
{"material": "amorphous Si₅₈H₄₂ at 1.839 g/cm³", "nominal_atomic_percent": {"H": 42.0, "Si": 58.0}, "how_its_cells_were_made": "Learned potentials (NEPs) cooled 6 melts of about 143 atoms (starting temperature 2100 to 2500 K) at 4.6 to 22 K/ps, at the stated density. Of several coolings of each, the amorphous one of lowest energy was annealed by the learned potential PET-MAD. The amorphous ones were 6 from NEP89. VASP, in r²SCAN+rVV10 without spin, then relaxed each glass's atoms at 0 K. Springs hindered gas molecules from forming while it was hot. The density is an input. So fast a quench leaves far more dangling bonds than a real film has, and the composition may really crystallise or unmix.", "cell": "Number 5 of 6. One cell's values scatter about the glass's.", "atoms_in_the_cell": {"H": 60, "Si": 82}, "structure": {"method": "A learned potential's quench, last relaxed in r²SCAN+rVV10 by our DFT code.", "cubic_cell_side_angstrom": 12.875, "positions_angstrom": {"H": [[4.96, 9.7, 0.7], [6.42, 10.92, 2.59], [2.13, 8.85, 11.42], [10.55, 8.7, 9.34], [6.92, 8.61, 11.88], [7.54, 7.01, 10.24], [3.65, 10.67, 11.98], [12.83, 4.09, 1.86], [9.76, 6.66, 9.87], [8.43, 10.85, 1.75], [3.58, 10.89, 3.46], [0.79, 10.51, 10.25], [9.54, 7.2, 0.1], [10.73, 4.86, 8.71], [9.9, 12.32, 11.44], [6.49, 6.51, 3.76], [3.14, 5.09, 0.04], [10.53, 4.9, 0.17], [3.7, 8.68, 9.48], [2.14, 5.08, 1.71], [3.92, 0.7, 3.94], [3.32, 6.9, 5.24], [12.24, 2.4, 0.24], [0.4, 7.97, 10.41], [6.57, 7.95, 7.89], [3.54, 6.39, 3.16], [5.32, 2.25, 5.02], [5.42, 11.62, 6.71], [10.11, 4.21, 4.53], [8.6, 8.52, 1.89], [10.21, 1.29, 12.56], [11.69, 6.72, 1.07], [6.41, 0.1, 1.29], [3.31, 10.75, 6.07], [8.41, 3.51, 2.08], [7.52, 10.7, 11.71], [5.26, 12.09, 4.34], [5.41, 7.74, 4.4], [5.88, 5.66, 12.23], [4.4, 7.21, 10.93], [3.01, 12.04, 0.49], [8.14, 3.99, 7.69], [7.14, 2.78, 6.28], [11.78, 7.32, 12.05], [5.51, 6.72, 6.19], [1.72, 8.34, 5.88], [8.18, 4.88, 3.44], [1.25, 6.39, 3.25], [1.31, 7.38, 0.27], [7.82, 5.07, 0.64], [6.54, 9.21, 5.7], [4.54, 0.77, 1.38], [10.8, 2.93, 11.7], [5.92, 3.4, 3.03], [4.35, 8.78, 6.31], [9.12, 8.79, 7.81], [5.74, 4.6, 5.34], [2.72, 6.81, 7.28], [4.6, 7.39, 1.25], [10.85, 5.17, 2.66]], "Si": [[8.57, 6.18, 6.26], [8.99, 2.21, 2.51], [0.91, 3.98, 5.91], [3.23, 5.02, 2.71], [6.37, 2.57, 11.87], [5.06, 3.86, 1.9], [9.29, 1.0, 7.27], [10.57, 8.11, 12.4], [5.72, 0.03, 7.4], [9.79, 9.2, 10.52], [11.04, 4.39, 11.74], [6.56, 9.51, 8.69], [9.91, 8.02, 6.81], [0.87, 9.47, 3.28], [1.77, 1.47, 1.86], [6.5, 4.58, 0.19], [11.21, 6.6, 2.46], [4.02, 2.44, 11.64], [1.58, 12.47, 0.53], [8.03, 0.67, 3.99], [7.64, 2.05, 10.0], [0.66, 2.74, 9.91], [7.55, 8.48, 10.54], [12.4, 12.68, 8.27], [8.18, 10.99, 7.7], [2.79, 4.54, 11.58], [9.74, 11.57, 1.67], [2.66, 10.71, 7.42], [7.55, 10.29, 5.48], [12.78, 11.73, 10.29], [2.32, 6.16, 8.56], [11.21, 10.15, 0.54], [6.45, 6.43, 7.3], [11.63, 1.9, 8.96], [9.3, 7.84, 3.01], [6.65, 11.82, 11.29], [4.11, 8.13, 4.99], [1.22, 0.57, 11.18], [4.25, 9.97, 9.0], [7.02, 0.6, 0.02], [2.72, 3.64, 4.5], [3.19, 9.45, 3.33], [4.42, 11.34, 10.9], [4.22, 3.32, 7.83], [0.58, 10.32, 1.07], [3.43, 0.54, 10.44], [10.87, 2.62, 6.89], [3.86, 2.04, 1.03], [10.41, 11.82, 7.29], [6.61, 11.7, 3.84], [12.42, 2.11, 5.29], [10.9, 11.08, 5.17], [7.32, 1.3, 6.15], [1.94, 3.86, 8.1], [3.96, 8.74, 1.23], [11.2, 1.89, 3.28], [0.27, 10.84, 5.04], [7.83, 4.13, 9.14], [9.84, 5.18, 9.87], [9.56, 0.9, 9.61], [10.8, 11.14, 11.34], [12.44, 5.96, 5.79], [5.64, 4.94, 8.93], [10.22, 12.63, 3.67], [0.11, 7.19, 3.78], [9.56, 9.25, 4.84], [4.75, 3.5, 5.58], [3.78, 1.06, 8.2], [0.91, 9.27, 6.73], [10.37, 4.7, 5.92], [1.02, 0.24, 5.31], [1.76, 0.01, 7.47], [7.26, 12.68, 9.19], [12.19, 7.57, 7.5], [0.38, 4.8, 11.0], [1.95, 8.71, 0.01], [0.32, 6.77, 9.54], [9.23, 0.76, 0.67], [3.98, 6.0, 10.18], [7.92, 6.23, 3.99], [12.69, 2.63, 1.64], [2.57, 1.32, 3.98]]}}, "density": {"method": "It's an input.", "g_per_cm3": 1.84}, "pressure": {"method": "The static pressure at that density, in r²SCAN+rVV10 by our DFT code.", "known_error": "It was within 1.5 GPa of VASP's in 19 films. It depends on the quench, and isn't a prediction of a deposited film's stress.", "gpa": 1.7}, "thermal_conductivity": {"method": "Calculated by the harmonic theory of Allen and Feldman, in r²SCAN+rVV10 without spin, by our plane-wave PAW DFT code. That relaxed the cell's atoms again at its volume, to 0.003 eV/Å, and found its force constants by perturbation theory, at 500 eV and the k-point (¼, ¼, ¼). They were interpolated to 4×4×4 wavevectors, with the long-ranged forces of the Born charges. A mode's diffusivity sums its couplings to the others by the heat flux, and we gave that sum's delta function a Gaussian's standard deviation of 1.1 meV, which is four spacings of the lower half of the modes. The modes have Bose–Einstein statistics, and the structure is frozen at every temperature. Anharmonicity, the long free paths of sound waves, any electrons' heat and a film's interfaces are left out.", "known_error": "It failed its check, and can read far too low. For 17 films of silicon nitride, silicon and carbon at room temperature, it gave a median 0.7 of the measured value, and 0.4 to 1.0 for eight in ten. It told them apart no better than one constant does. Hydrogenated silicon came out at a third of the measured value, and a bulk diamond-like carbon at under a tenth. Three carbon films read 0.8 to 1.5 at room temperature, and 0.4 to 0.9 at 100 K.", "at_300_k_w_per_m_k": 0.469, "along_x_y_and_z_at_300_k_w_per_m_k": [0.53, 0.424, 0.452], "by_temperature_w_per_m_k": {"100 K": 0.293, "150 K": 0.368, "200 K": 0.415, "250 K": 0.447, "300 K": 0.469, "400 K": 0.495, "500 K": 0.509, "600 K": 0.518}}, "dielectric_response": {"method": "Perturbation theory in r²SCAN+rVV10 by our DFT code, on a shifted 2×2×2 mesh, with the ions' part from the harmonic modes at Γ. One soft mode can dominate that part in a cell.", "known_error": "These weren't checked against measurements, and defect levels in a quenched cell's gap can inflate them. In 16 cells the electronic constant was a median 7% above that of a method in VASP, and the static one 11%.", "electronic_dielectric_constant": 9.45, "static_dielectric_constant": 11.2, "mean_born_charges_e": {"H": -0.54, "Si": 0.4}}, "run_times": ["r²SCAN+rVV10 relaxation, perturbation theory with a field and Allen–Feldman sums in our DFT code (142 atoms): 2,456 s on 16 vCPUs (AMD EPYC)."]}